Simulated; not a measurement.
{"formula": "RbOs2O6", "space_group": "Fd-3m", "property": "relaxed structure and ground state", "method": {"name": "r²SCAN+D4", "program": "dft", "in_general": "The crystal is relaxed with density functional theory in a plane-wave PAW code, using r²SCAN+D4, with spin. That is r²SCAN, a meta-GGA functional, with the D4 correction for dispersion forces. DFT starts from a learned potential's guess (PET-MAD or PET-OMat) where that lies near the starting structure, and from the starting structure too where the guess goes far. A few collinear magnetic orders are tried wherever a moment survives, and the relaxation keeps the starting symmetry unless such an order lowers it. All this is at 0 K, for perfectly ordered crystals, without zero-point energy, spin–orbit coupling or a Hubbard U. D4 adds an attraction between pairs of atoms, whose strength goes by their elements, their numbers of neighbours and their estimated charges, and a term for triples. For many elements the pairs' strength can change abruptly with the number of neighbours, which put steps of up to 40 meV per atom in the energies of their measured crystals as we scaled the cells. Such steps turned up with Be, Na, Mg, K, Ca, Cr, Mn, Fe, Co, Ni, Rb, Sr, Tc, Ru, Pd, In, Sn, Cs, Ba, Eu, Re, Os, Tl and Pb, though seldom with some of them. Smaller ones, of up to about 7 meV per atom, also turned up with some of the other elements, most often Mo and W.", "caveats": ["The ground state's runs didn't search the filling of the open d or f shell, so a state of lower energy, perhaps with a gap, may have been missed."]}, "notes": ["The dispersion term of r²SCAN+D4 can change abruptly with an atom's number of neighbours. As we scaled measured crystals' cells, this put steps of up to 11 meV per atom in the energies of some with Rb, and of up to 13 meV per atom in the energies of some with Os. We didn't check this crystal or its elements' references for such a step. One could make its cell and energy wrong."], "values": {"volume_Å3_per_atom": 14.29, "density_g_per_cm3": 7.25, "formation_energy_eV_per_atom": -1.35, "band_gap_eV": 0.0, "magnetic_order": "antiferromagnetic", "net_spin_moment_μB_per_formula_unit": 0.0, "largest_atomic_spin_moment_μB": 0.65}, "structure": {"origin_choice": 2, "cell": {"a": 10.096}, "sites": [["Rb", "8a", 0.125, 0.125, 0.125], ["Os", "16d", 0.5, 0.5, 0.5], ["O", "48f", 0.4336, 0.125, 0.125]], "relaxed_in": "r²SCAN+D4", "starting_structure": "a measured one from the Crystallography Open Database", "before_relaxation": {"space_group": "Fd-3m", "origin_choice": 2, "cell": {"a": 10.114}, "sites": [["Rb", "8a", 0.125, 0.125, 0.125], ["Os", "16d", 0.5, 0.5, 0.5], ["O", "48f", 0.4332, 0.125, 0.125]]}}, "measured": ["Measured at 300 K: a = 10.114 Å (Galati et al., Journal of Materials Chemistry, 2006; COD 7202515). The relaxed volume is 0.5% smaller. In the measured cell, the relaxed fractional coordinates put every atom within 0.01 Å of its measured place."], "notes_on_the_results": {"notes": ["Relaxed RbOs₂O₆: space group Fd-3m, 18 atoms in the primitive cell, 14.29 Å³ per atom, 7.25 g/cm³", "Neighbours: Rb has 18 O (6 at 3.12 and 12 at 3.62 Å). Os has 6 O at 1.91 Å [OsO₆ octahedron]. O has 2 Os at 1.91 Å (139° apart) and 3 Rb (1 at 3.12 and 2 at 3.62 Å). The shortest Os–Os distance is 3.57 Å.", "Formation energy: −1.350 eV per atom, from bcc Rb (space group Im-3m), hcp Os (space group P6_3/mmc) and O₂ molecules.", "Magnetism: antiferromagnetic, with no net moment. Spins are opposed in 2/3 of the Os–Os pairs at 3.57 Å. The spins form (210) layers 1.1 Å apart, two up and two down. The moments within atomic spheres, whose radii are about 0.4 of each atom's shortest bond and so grow with it, are Os ±0.65; O ±0.05 and 0.00 μB.", "This is the lowest state found from seven collinear starts. On the structure relaxed from parallel spins, rougher runs with fewer k-points give the states these energies in meV per Os, by the share of Os–Os pairs that are opposed: this order (2/3 at 3.57 Å and 1/3 at 6.18 Å), −25; 2/3 at 3.57 Å and 2/3 at 6.18 Å (0.8 μB on Os), −21; 1/3 at 3.57 Å and 2/3 at 6.18 Å, −2.8; no moments, 0. With each relaxed and with the full k-points, this state lies 63 meV per Os below the state without moments. The list leaves out further states, from +2.1 up.", "This order shifts atoms by up to 0.09 Å, which is averaged out in the structure above. Before that averaging, Os has 6 O (2 at 1.89, 2 at 1.91 and 2 at 1.92 Å).", "Band gap (r²SCAN+D4): none, as the valence and conduction bands overlap, by at least 0.17 eV. The density of states at the Fermi level, averaged over about 0.1 eV, is 0.25 per eV per atom."]}, "run_times": {"this_calculation": ["r²SCAN+D4 single point, 8 runs: from 16 s (18 atoms, 4×4×4 k-mesh, spin-polarised, light settings) to 68 s (18 atoms, 4×4×4 k-mesh, spin-polarised) on 4 vCPUs (Intel Xeon), summing to 5.8 min.", "r²SCAN+D4 single point, 3 runs (36 atoms, spin-polarised): from 9 s (32 k-points, light settings) to 62 s (245 k-points) on 16 vCPUs, summing to 86 s.", "r²SCAN+D4 relaxation, 6 runs: from 7 s (18 atoms, 6×6×6 k-mesh, 5 steps) to 1.7 min (36 atoms, 72 k-points, spin-polarised, 7 steps) on 16 vCPUs, summing to 4.4 min.", "r²SCAN+D4 single point with band energies, 3 runs (36 atoms, 245 k-points, spin-polarised): from 39 s (bands at 17 k-points) to 2.4 min (bands at 66 k-points) on 16 vCPUs, summing to 4.5 min.", "Together these used 3.2 vCPU-hours."]}}